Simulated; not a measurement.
{"formula": "Bi12SnO20", "space_group": "I23", "property": "point defect", "of": {"defect": "Pb on Bi's site"}, "method": {"name": "r²SCAN supercell at one k-point, searched from several starting structures in PBEsol, relaxed in VASP, given its energies by single points in our DFT code, corrected for its size, and set against HSE06's band edges", "program": "VASP 6.6.1 for the supercells' structures, with our DFT code for their energies, our DFT code for the band edges and the permittivity, and pydefect 0.10.1 for the correction", "known_error": "Twenty-four acceptors' levels were 0.26 eV from measured ones on average, and mostly too deep; formation energies were 0.5 eV off for Schottky and Frenkel pairs, nearly all in halides, and a like calculation of neutral oxygen vacancies was 0.8 eV off. All those tests but the oxygen vacancies' had VASP's energies for the supercells, and not our DFT code's. The cells weren't relaxed again in our DFT code, which would usually change the energies only slightly. A capture's relaxation and emission peak are more sensitive to that."}, "notes": ["Charges from +1 to −1 were calculated, in a supercell of 66 atoms whose images lie 10.3 Å apart. There, at one mean-value k-point, away from Γ, VASP relaxed seven defect structures with PBEsol, and then, with r²SCAN, the best at each charge that the defect held. A relaxation stops, often at its first step in the second functional, once it is predicted to gain under 4 meV more in the first or 8 meV in the second, and that gain is counted. One that runs out of steps may have up to 50 meV left. The size correction (after Kumagai and Oba) uses a static permittivity of 39.", "Spin–orbit coupling is left out, and could move a level in the 6p shell of Pb by half an eV or more, though hardly one in its 6s shell.", "Only the nearest neighbours are listed, so longer bonds may be left out. In such a compound of Bi, HSE06's gap may be too wide as well as too narrow, and the levels' depths err with it. The edges' error also passes into the formation energies of charged states, and of those with a shallow or localised carrier.", "The remaining notes are on the crystal's structure and ground state.", "With spin–orbit coupling a gap in r²SCAN is usually too narrow, so it needn't be nearer the real one than the gap without."], "caution": "The crystal's structure or ground state is in some doubt; see the notes after the results.", "structure": {"cell": {"a": 10.26}, "sites": [["Bi", "24f", 0.0153, 0.1767, 0.3198], ["Sn", "2a", 0, 0, 0], ["O", "8c", 0.1888, 0.1888, 0.1888], ["O", "8c", 0.3894, 0.3894, 0.3894], ["O", "24f", 0.0119, 0.3661, 0.7455]], "relaxed_in": "r²SCAN", "starting_structure": "a calculated one from the Materials Cloud three-dimensional crystals database, as copied in the data set Massive Atomic Diversity"}, "values": {"host_band_gap_eV": 3.52, "stable_charges": [1, -1], "transition_levels": [{"charges": "+1/-1", "above_valence_band_eV": 1.05, "below_conduction_band_eV": 2.47}], "formation_energy_with_fermi_level_at_valence_band_top_eV": {"+1": -0.02, "0": 1.19, "-1": 2.08}, "formation_energy_with_fermi_level_in_mid_gap_eV": 0.32, "growth_for_these_energies": {"favours_the_defect": "most", "chemical_potentials_from_elements_at_0_K_eV": {"Pb": -1.4, "Bi": -1.56}, "in_equilibrium_with": ["the phases into which the crystal would decompose, in its place", "O₂ gas at 1000 K and 1 bar", "solid Bi₂O₃ from the Materials Project", "solid Pb₂SnO₄ from the Materials Project"]}, "capture_of_a_carrier": {"charge_before": 0, "captures": "electron", "zero_phonon_line_eV": 2.63, "relaxation_energy_eV": 0.83, "mean_phonon_energy_meV": 47, "huang_rhys_factor": 17.6, "classical_barrier_to_nonradiative_capture_eV": 0.97, "emission_peak_if_radiative_eV": 1.79, "emission_width_at_300_K_eV": 0.55}}, "ground_state": {"method": "r²SCAN", "program": "our DFT code", "energy_above_hull_meV_per_atom": 16, "magnetic_order": "none"}, "notes_on_the_results": {"notes": ["Aligned by the mean electrostatic potential, HSE06's valence-band top lies 0.50 eV below r²SCAN's, and its conduction-band bottom 0.20 eV above r²SCAN's, whose gap is 2.82 eV with the supercell's settings. These values leave out spin–orbit coupling, which narrows the ground state's gap by 0.28 eV. Unless it is said below, a deep level stays put while those edges move, so its depth changes by that edge's shift.", "The formation energies and levels are from single points in our DFT code with r²SCAN, at the same k-point, on the structures that VASP relaxed: the perfect cell's and the defect's at charges of +1, 0 and −1, and also as the trapped hole distorts it. The elements' energies are our DFT code's too, as the chemical potentials are. The structures, the spins, the orbitals that decide which states count and the relaxation that follows a capture are VASP's. So are r²SCAN's own gap and band edges above.", "The level (+1/−1) takes more than one electron at once (negative U), and there the charge 0 lies 0.16 eV higher.", "At a charge of −1, it has 4 O at 2.22 to 2.69 Å, where Bi had 4 O at 2.07 to 2.60 Å. At a charge of +1, it has 5 O at 2.08 to 2.26 Å, where Bi had 3 O at 2.07 to 2.23 Å.", "These energies put the crystal 16 meV per atom above its competing phases of other formulas, which is within the functional's error, so it is taken as level with them, which narrows the chemical potentials' range or fixes them.", "At a charge of 0 the defect can capture an electron from the conduction-band bottom, which frees 2.63 eV. The atoms then move, by 3.7 amu^½ Å in mass-weighted distance, and give 0.83 eV to phonons, so the emission peaks at 1.79 eV. Of that relaxation, 0.28 eV is the correction for the cell's size, mostly for the ions' polarisation beyond it. The motion and its forces are only those within the cell. By the forces that set off that motion, the phonons' mean energy is 47 meV, and so the Huang–Rhys factor is 18. That makes the band 0.47 eV wide at half its height in the cold, and 0.55 eV at 300 K. The two states' parabolas cross 0.97 eV up, which is the classical barrier to capture without light. Any error in HSE06's gap passes into these energies. This capture is at the level (0/−1), 0.89 eV above the valence-band top and 2.63 eV below the conduction-band bottom. That isn't among the levels above, since the state at a charge of 0 misses being stable by 0.16 eV where it comes nearest. In that state, with one unpaired electron and 75% of the atoms' spin on one Pb and four O, it has 5 O at 2.14 to 2.53 Å, where Bi had 5 O at 2.07 to 2.60 Å. Stiff modes rule the phonons' mean energy, so the Huang–Rhys factor is a lower bound. In our tests in GaN, this method's emission peaks were 0.15 to 0.9 eV too low.", "O₂ is taken as no richer than at 1000 K and 1 bar, and all else is at 0 K. With the Fermi level less than 0.02 eV above the valence-band top, or less than 1.44 eV below the conduction-band bottom, its energy is below zero, so it would form until it had pushed the Fermi level back.", "The remaining notes are on the crystal's structure and ground state.", "The ground state's band edges weren't searched for again with spin–orbit coupling, so its gap with that may be too wide.", "Without spin–orbit coupling, a wide gap in r²SCAN of an oxide of Bi is typically within about 10% of the measured edge of absorption."]}, "run_times": {"this_property": ["Our DFT code, r²SCAN single point (33 atoms, 5×5×5 k-mesh): 16 s on 16 vCPUs (AMD EPYC).", "Our DFT code, r²SCAN single point, 5 runs (66 atoms, 1 k-point): from 25 s to 42 s (spin-polarised) on 4 vCPUs (Intel Xeon), summing to 2.5 min.", "Our DFT code, HSE06 single point with band energies (33 atoms, 3×3×3 k-mesh, bands at 1 k-point): 96 s on 16 vCPUs (AMD EPYC).", "Our DFT code, r²SCAN single point with band energies, 2 runs (33 atoms, 32 k-points): 24 s (bands at 4 k-points) and 75 s (bands at 12 k-points) on 4 vCPUs.", "Our DFT code, r²SCAN DFPT Γ-point phonons, permittivity and Born charges with their ground state (33 atoms, 3×3×3 k-mesh, further k-points of its own for the field's response): 2.4 min on 16 vCPUs (AMD EPYC).", "pydefect, finite-size charge corrections, 17 runs: 2 to 6 s each on 4 vCPUs, summing to 59 s.", "Its runs, timed or not, include those on the perfect crystal, and any on an element, but not those behind its hull of competing phases."]}}